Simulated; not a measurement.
{"molecule": "IrMe(CO)3", "what": "How tricarbonyl(methyl)iridium ionises, takes up an electron and breaks into ions, in the gas", "formula": "C4H3IrO3", "ligands": {"Me": "methyl", "CO": "carbonyl"}, "about": "Each species is calculated as one molecule in vacuum, in its lowest form found. Molecules are chosen to fill series, and some have never been made.", "series": ["The ions of MMe(CO)3, in the gas", "The ions of Ir(CO)3X, in the gas", "The ions of IrMe(CO)ₙ, in the gas", "Ions by the loss of Me from MMe(CO)3, in the gas", "Ions by the loss of X from Ir(CO)3X, in the gas", "Ions by the loss of Me from IrMe(CO)ₙ, in the gas", "Ions by the loss of CO from MMe(CO)3, in the gas", "Ions by the loss of CO from Ir(CO)3X, in the gas", "Ions by the loss of CO from IrMe(CO)ₙ, in the gas"], "method": {"program": "PySCF 2.15.1, with density fitting. Our own code converges most of its orbitals, by direct minimisation, moves the atoms, and does some of its sums in a faster order.", "structures": "Relaxed in ωB97X-D3(BJ) and def2-TZVP (def2-SVP on C and H past 12 atoms), with core potentials beyond Kr, and with diffuse s and p functions for an anion. Differences of its forces gave the harmonic vibrations. Hirshfeld's charges and spins rest on spherical, spin-restricted Hartree–Fock atoms in their ground configurations, with fractional fillings.", "search": "A neutral's shapes, conformers and spins were searched with the learned potential OrbMol-v2, and then with DFT. Each ion was relaxed in its likely spins, first in def2-SVP, from the neutral's structure, from forms that the potential proposed and, with up to 8 atoms, from stretched and bent ones. It's the lowest form that any start reached, even if its bonds changed. Other isomers weren't searched for, and may lie lower.", "energies": "Differences of single points on those structures, with all electrons and scalar relativity (X2C), in x2c-TZVPPall with diffuse s, p and d functions (on H, x2c-TZVPall with a diffuse s). Each electronic state is the lowest found in ωB97X-D3(BJ), and the other methods start from it. Open shells are unrestricted, and so is a singlet where that was found to lower it. The main method is ωB97M-V, whose VV10 term is added after convergence, and B2GP-PLYP is a double hybrid. Each species has the spin that is lowest in ωB97M-V, unless all three other functionals put another lower. PBE0, and r²SCAN more so, tend to spread a hole or an extra electron too widely, which makes such ions too stable. An anion counts only if it holds its electron, in ωB97M-V and at its own structure, since the energy of one that doesn't depends on the basis.", "CCSD(T)": "On BHandHLYP's determinant of the same state, in x2c-QZVPPall with diffuse s to f functions (on H, x2c-TZVPPall with diffuse s and p). The empty orbitals are cut to the natural ones with fillings over about 10⁻⁴, and MP2 adds the rest. The valence is correlated, with the outer core of groups 1 to 12 and the filled d shell of groups 13 and 14. It isn't extrapolated to a complete basis.", "shared_terms": "Every method's value includes the same spin–orbit shift, from two-component X2C with Boettger's screening, in a split-valence basis, with 30% exact and 70% non-collinear Slater exchange, whose spin part is scaled where a transition metal's spin would otherwise change. In tests that scaling itself lowered a state by up to 0.14 eV (2% of an ionisation energy), and which states had it isn't recorded. The shift can also miss much of a degenerate level's lowering, which matters most in small radicals of heavy metals. Adiabatic values and thresholds are for 0 K, with the same unscaled zero-point energies. Vertical ones have none. An affinity is positive where the anion lies below the neutral.", "neutrals_whose_search_was_refined_in_PBE0-D3(BJ)_in_dft": ["Ir(CO)3", "CH3", "CO"]}, "checks_against_measurements": ["On 24 measured vertical ionisation energies of transition metals' compounds (d⁰ and d¹⁰ halides and oxides, metallocenes and two carbonyls), ωB97M-V is off by a mean of 0.22 eV (2.3%), which passes the limit of 5% that was set beforehand, as do its trends. It had no case like this one, so this counts as unchecked.", "On 23 measured adiabatic ionisation energies of transition metals' compounds (small oxides, carbonyls, Cp compounds and three monofluorides), ωB97M-V is off by a mean of 0.22 eV (2.9%), which passes the limit of 5% that was set beforehand, as do its trends. It had no case like this one, so this counts as unchecked.", "On 36 measured adiabatic electron affinities of transition metals' compounds (mostly oxides and carbonyls, with only two halides), ωB97M-V is off by a mean of 0.20 eV (9.8%), which passes the limit of 12% that was set beforehand, as do its trends. It had no case like this one, so this counts as unchecked.", "On 14 measured vertical detachment energies (two thirds of them of metal halides' closed-shell anions), ωB97M-V is off by a mean of 0.13 eV (2.7%), but that is too few to judge. It gave no value for 1 more. Its mean signed error is -2.0%, and its largest is 0.22 eV. Its differences between related molecules are 17% off, and 5 of the 5 that are clearly not zero have the right sign. The other methods' mean errors are PBE0-D3(BJ) 11.1% on 14, r²SCAN-D4 15.0% on 14, B2GP-PLYP-D3(BJ) 5.4% on 14, CCSD(T) 1.2% on 14.", "On 16 measured thresholds of dissociative ionisation (of halomethanes, three hydrides and three carbonyls), ωB97M-V is off by a mean of 0.25 eV (2.1%), which passes the limit of 3% that was set beforehand, as do its trends. It had no case like this one, so this counts as unchecked.", "Vertical affinities and the other thresholds have no check of their own."], "check_of_the_search": "120 of these molecules, of up to 25 atoms, were drawn at random and calculated again from other starts, with twice the search. Of 63 main-group ones, 59 kept their ionisation energies and adiabatic affinity within 0.05 eV (about 0.5% of an ionisation energy), and in 1 a value changed by over 0.2 eV or only one search found the ion. Of 57 with a transition metal, 54 kept their ionisation energies and adiabatic affinity within 0.05 eV (about 0.5% of an ionisation energy), and in none a value changed by over 0.2 eV or only one search found the ion.", "check_in_a_second_code": "Psi4 1.11 repeated ωB97M-V's single points for 56 small molecules drawn at random, from its own first guess and with no search for the electronic state. Of 99 adiabatic ionisation energies and affinities, 88 agree within 0.02 eV (about 0.2% of an ionisation energy, or 1% of an affinity), and 9 differ by over 0.1 eV. In 8 of those Psi4's total energies are the higher, as they would be if it stopped in a higher state. The median difference is 0.3 meV. ", "doubts": ["Some of these results are doubtful; see the notes after them."], "ionisation": {"vertical_ionisation_energy": {"eV": {"ωB97M-V": 8.43, "PBE0-D3(BJ)": 8.55, "r²SCAN-D4": 8.63, "B2GP-PLYP-D3(BJ)": 8.75, "CCSD(T)": 8.64}, "agreement": "They agree on its sign, and span 0.32 eV (4% of ωB97M-V's).", "of_which_eV": {"spin–orbit": -0.14}}, "adiabatic_ionisation_energy": {"eV": {"ωB97M-V": 8.24, "PBE0-D3(BJ)": 8.47, "r²SCAN-D4": 8.61, "B2GP-PLYP-D3(BJ)": 8.66, "CCSD(T)": 8.5}, "agreement": "They agree on its sign, and span 0.42 eV (5% of ωB97M-V's).", "of_which_eV": {"zero-point": 0.02, "spin–orbit": -0.14}}, "the_ion's_relaxation_from_the_neutral's_structure_in_ωB97M-V_eV": -0.2, "the_orbital_that_is_emptied_in_ωB97M-V": {"percent_on": {"Ir 5d": 78, "Ir 6s": 18}, "rms_radius_Å": 1.2, "without_that_electron_it_is_a": "doublet"}}, "attachment": {"vertical_electron_affinity": {"eV": {"ωB97M-V": 1.01, "PBE0-D3(BJ)": 1.16, "r²SCAN-D4": 1.22, "B2GP-PLYP-D3(BJ)": 1.0, "CCSD(T)": 0.96}, "agreement": "They agree on its sign, and span 0.26 eV (26% of ωB97M-V's).", "of_which_eV": {"spin–orbit": 0.01}}, "adiabatic_electron_affinity": {"eV": {"ωB97M-V": 1.18, "PBE0-D3(BJ)": 1.37, "r²SCAN-D4": 1.49, "B2GP-PLYP-D3(BJ)": 1.23, "CCSD(T)": 1.19}, "agreement": "They agree on its sign, and span 0.31 eV (26% of ωB97M-V's).", "of_which_eV": {"zero-point": 0.03, "spin–orbit": 0.02}}, "anion's_vertical_detachment_energy": {"eV": {"ωB97M-V": 1.31, "PBE0-D3(BJ)": 1.45, "r²SCAN-D4": 1.49, "B2GP-PLYP-D3(BJ)": 1.27, "CCSD(T)": 1.24}, "agreement": "They agree on its sign, and span 0.25 eV (19% of ωB97M-V's).", "of_which_eV": {"spin–orbit": 0.01}}, "the_ion's_relaxation_from_the_neutral's_structure_in_ωB97M-V_eV": -0.14, "the_extra_electron's_orbital_in_the_relaxed_anion_in_ωB97M-V": {"percent_on": {"C 2p": 62, "O 2p": 24, "beyond the free atoms' filled and partly filled shells": 10}, "rms_radius_Å": 2.4, "without_that_electron_it_is_a": "singlet"}}, "breaking": {"a_threshold_is": "The least energy that an electron has to bring, for two parts at rest in their lowest forms. An ion can appear later than that, since no barrier or rate of breaking is calculated, and attachment happens only at the molecule's resonances, which aren't calculated either. A negative threshold means that the step gives out energy. To break a bond into neutrals or an ion pair, an electron usually has to excite the molecule first, which can take several eV more than the energy given. Only the breaks that are listed were calculated, and another, such as one within a ligand or the loss of H2 or HX, may need less.", "breaks": [{"parts": [{"species": "Ir(CO)3", "name": "tricarbonyliridium", "spins": {"Ir(CO)3": "doublet", "Ir(CO)3⁺": "singlet", "Ir(CO)3⁻": "singlet"}, "in_ωB97M-V_eV": {"adiabatic ionisation energy": 7.53, "adiabatic electron affinity": 2.43}}, {"species": "CH3", "name": "methyl radical", "spins": {"CH3": "doublet", "CH3⁺": "singlet", "CH3⁻": "singlet"}, "in_ωB97M-V_eV": {"adiabatic ionisation energy": 9.74, "adiabatic electron affinity": 0.05}}], "thresholds": [{"bond dissociation energy at 0 K": "IrMe(CO)3 → Ir(CO)3 + CH3", "eV": {"ωB97M-V": 2.86, "PBE0-D3(BJ)": 2.73, "r²SCAN-D4": 2.56, "B2GP-PLYP-D3(BJ)": 2.83, "CCSD(T)": 2.86}, "agreement": "They agree on its sign, and span 0.30 eV (10% of ωB97M-V's).", "of_which_eV": {"zero-point": -0.21, "spin–orbit": 0.0}}, {"dissociative ionisation": "e⁻ + IrMe(CO)3 → Ir(CO)3⁺ + CH3 + 2 e⁻", "eV": {"ωB97M-V": 10.4, "PBE0-D3(BJ)": 10.5, "r²SCAN-D4": 10.52, "B2GP-PLYP-D3(BJ)": 10.58, "CCSD(T)": 10.46}, "agreement": "They agree on its sign, and span 0.18 eV (2% of ωB97M-V's).", "of_which_eV": {"zero-point": -0.17, "spin–orbit": 0.0}, "dissociation_energy_of_IrMe(CO)3⁺_into_these_in_ωB97M-V_eV": 2.16}, {"dissociative ionisation": "e⁻ + IrMe(CO)3 → Ir(CO)3 + CH3⁺ + 2 e⁻", "eV": {"ωB97M-V": 12.6, "PBE0-D3(BJ)": 12.72, "r²SCAN-D4": 12.72, "B2GP-PLYP-D3(BJ)": 12.6, "CCSD(T)": 12.67}, "agreement": "They agree on its sign, and span 0.12 eV (1% of ωB97M-V's).", "of_which_eV": {"zero-point": -0.17, "spin–orbit": 0.0}, "dissociation_energy_of_IrMe(CO)3⁺_into_these_in_ωB97M-V_eV": 4.36}, {"dissociative attachment": "e⁻ + IrMe(CO)3 → Ir(CO)3⁻ + CH3", "eV": {"ωB97M-V": 0.43, "PBE0-D3(BJ)": 0.15, "r²SCAN-D4": -0.15, "B2GP-PLYP-D3(BJ)": 0.05, "CCSD(T)": 0.26}, "agreement": "They disagree on its sign, and span 0.58 eV (135% of ωB97M-V's).", "of_which_eV": {"zero-point": -0.23, "spin–orbit": -0.01}, "dissociation_energy_of_IrMe(CO)3⁻_into_these_in_ωB97M-V_eV": 1.61}, {"dissociative attachment": "e⁻ + IrMe(CO)3 → Ir(CO)3 + CH3⁻", "eV": {"ωB97M-V": 2.81, "PBE0-D3(BJ)": 2.81, "r²SCAN-D4": 2.69, "B2GP-PLYP-D3(BJ)": 2.88, "CCSD(T)": 2.81}, "agreement": "They agree on its sign, and span 0.19 eV (7% of ωB97M-V's).", "of_which_eV": {"zero-point": -0.24, "spin–orbit": 0.0}, "dissociation_energy_of_IrMe(CO)3⁻_into_these_in_ωB97M-V_eV": 3.99}, {"ion pair": "e⁻ + IrMe(CO)3 → Ir(CO)3⁻ + CH3⁺ + e⁻", "eV": {"ωB97M-V": 10.16, "PBE0-D3(BJ)": 10.14, "r²SCAN-D4": 10.0, "B2GP-PLYP-D3(BJ)": 9.82, "CCSD(T)": 10.06}, "agreement": "They agree on its sign, and span 0.34 eV (3% of ωB97M-V's).", "of_which_eV": {"zero-point": -0.19, "spin–orbit": -0.01}}]}, {"parts": [{"species": "IrMe(CO)2", "name": "dicarbonyl(methyl)iridium", "spins": {"IrMe(CO)2": "singlet", "IrMe(CO)2⁺": "doublet", "IrMe(CO)2⁻": "doublet"}, "in_ωB97M-V_eV": {"adiabatic ionisation energy": 7.89, "adiabatic electron affinity": 1.57}}, {"species": "CO", "name": "carbon monoxide", "spins": {"CO": "singlet", "CO⁺": "doublet"}, "in_ωB97M-V_eV": {"adiabatic ionisation energy": 14.21}, "notes": ["No form of CO⁻ was found that holds its electron and lies less than 1 eV above CO, in ωB97X-D3(BJ) and without zero-point energy."]}], "thresholds": [{"bond dissociation energy at 0 K": "IrMe(CO)3 → IrMe(CO)2 + CO", "eV": {"ωB97M-V": 1.82, "PBE0-D3(BJ)": 1.98, "r²SCAN-D4": 2.01, "B2GP-PLYP-D3(BJ)": 1.96, "CCSD(T)": 1.82}, "agreement": "They agree on its sign, and span 0.19 eV (10% of ωB97M-V's).", "of_which_eV": {"zero-point": -0.11, "spin–orbit": -0.02}}, {"dissociative ionisation": "e⁻ + IrMe(CO)3 → IrMe(CO)2⁺ + CO + 2 e⁻", "eV": {"ωB97M-V": 9.7, "PBE0-D3(BJ)": 10.1, "r²SCAN-D4": 10.28, "B2GP-PLYP-D3(BJ)": 10.19, "CCSD(T)": 9.92}, "agreement": "They agree on its sign, and span 0.58 eV (6% of ωB97M-V's).", "of_which_eV": {"zero-point": -0.08, "spin–orbit": -0.21}, "dissociation_energy_of_IrMe(CO)3⁺_into_these_in_ωB97M-V_eV": 1.46}, {"dissociative ionisation": "e⁻ + IrMe(CO)3 → IrMe(CO)2 + CO⁺ + 2 e⁻", "eV": {"ωB97M-V": 16.03, "PBE0-D3(BJ)": 15.96, "r²SCAN-D4": 15.84, "B2GP-PLYP-D3(BJ)": 15.98, "CCSD(T)": 15.82}, "agreement": "They agree on its sign, and span 0.21 eV (1% of ωB97M-V's).", "of_which_eV": {"zero-point": -0.11, "spin–orbit": -0.02}, "dissociation_energy_of_IrMe(CO)3⁺_into_these_in_ωB97M-V_eV": 7.79}, {"dissociative attachment": "e⁻ + IrMe(CO)3 → IrMe(CO)2⁻ + CO", "eV": {"ωB97M-V": 0.25, "PBE0-D3(BJ)": 0.31, "r²SCAN-D4": 0.23, "B2GP-PLYP-D3(BJ)": 0.18, "CCSD(T)": 0.1}, "agreement": "They agree on its sign, and span 0.21 eV (84% of ωB97M-V's).", "of_which_eV": {"zero-point": -0.16, "spin–orbit": -0.03}, "dissociation_energy_of_IrMe(CO)3⁻_into_these_in_ωB97M-V_eV": 1.43}, {"ion pair": "e⁻ + IrMe(CO)3 → IrMe(CO)2⁻ + CO⁺ + e⁻", "eV": {"ωB97M-V": 14.46, "PBE0-D3(BJ)": 14.28, "r²SCAN-D4": 14.06, "B2GP-PLYP-D3(BJ)": 14.21, "CCSD(T)": 14.1}, "agreement": "They agree on its sign, and span 0.40 eV (3% of ωB97M-V's).", "of_which_eV": {"zero-point": -0.16, "spin–orbit": -0.03}}]}], "notes": ["In ωB97M-V the lowest dissociative ionisation here is e⁻ + IrMe(CO)3 → IrMe(CO)2⁺ + CO + 2 e⁻, at 9.70 eV. It's the lowest in the other methods too.", "In ωB97M-V the lowest dissociative attachment here is e⁻ + IrMe(CO)3 → IrMe(CO)2⁻ + CO, at 0.25 eV. Another is lower in PBE0-D3(BJ), r²SCAN-D4 and B2GP-PLYP-D3(BJ)."]}, "structures": [{"species": "IrMe(CO)3", "spin": "singlet", "spins_relaxed": ["singlet", "triplet"], "starts_relaxed": {"by the learned potential": 22, "by DFT": 2}, "in_ωB97X-D3(BJ)": {"parts": [{"part": "Ir", "count": 1, "Hirshfeld_charge_e": 0.01}, {"part": "Me", "count": 1, "distances_Å": {"Ir–C": 2.135}, "Hirshfeld_charge_e": -0.16}, {"part": "CO", "count": 1, "distances_Å": {"Ir–C": 1.911}, "Hirshfeld_charge_e": -0.02}, {"part": "CO", "count": 2, "distances_Å": {"Ir–C": 1.928}, "Hirshfeld_charge_e": 0.08}], "angles_degrees": {"C–Ir–C": [85, 86, 94, 171, 179]}, "zero_point_energy_eV": 1.676, "atoms_Å": "Ir 0.000 0.000 0.000; C 0.973 -0.843 -1.703; H 0.602 -0.360 -2.614; H 2.059 -0.740 -1.698; H 0.746 -1.910 -1.783; C -0.885 0.762 1.512; O -1.412 1.220 2.412; C 1.756 0.551 0.572; O 2.805 0.850 0.873; C -1.621 -0.701 -0.786; O -2.545 -1.133 -1.276"}}, {"species": "IrMe(CO)3⁺", "spin": "doublet", "⟨S²⟩_in_ωB97M-V": 0.75, "starts_relaxed": {"by the learned potential": 22, "by DFT": 3}, "in_ωB97X-D3(BJ)": {"parts": [{"part": "Ir", "count": 1, "Hirshfeld_charge_e": 0.38, "Hirshfeld_spin": 0.96}, {"part": "Me", "count": 1, "distances_Å": {"Ir–C": 2.106}, "Hirshfeld_charge_e": -0.02, "Hirshfeld_spin": 0.02}, {"part": "CO", "count": 1, "distances_Å": {"Ir–C": 2.037}, "Hirshfeld_charge_e": 0.18, "Hirshfeld_spin": 0.0}, {"part": "CO", "count": 2, "distances_Å": {"Ir–C": 1.979}, "Hirshfeld_charge_e": 0.23, "Hirshfeld_spin": 0.01}], "angles_degrees": {"C–Ir–C": [85, 95, 170, 178]}, "zero_point_energy_eV": 1.693, "atoms_Å": "Ir 0.000 0.000 0.000; C 0.965 -0.822 -1.682; H 0.910 -0.074 -2.482; H 2.015 -1.047 -1.500; H 0.486 -1.734 -2.036; C -0.948 0.863 1.583; O -1.471 1.351 2.446; C 1.800 0.649 0.506; O 2.836 0.993 0.754; C -1.641 -0.800 -0.767; O -2.540 -1.273 -1.237"}}, {"species": "IrMe(CO)3⁻", "spin": "doublet", "⟨S²⟩_in_ωB97M-V": 0.77, "starts_relaxed": {"by the learned potential": 18, "by DFT": 2}, "in_ωB97X-D3(BJ)": {"parts": [{"part": "Ir", "count": 1, "Hirshfeld_charge_e": -0.14, "Hirshfeld_spin": 0.14}, {"part": "Me", "count": 1, "distances_Å": {"Ir–C": 2.166}, "Hirshfeld_charge_e": -0.26, "Hirshfeld_spin": 0.04}, {"part": "CO", "count": 1, "distances_Å": {"Ir–C": 1.877}, "Hirshfeld_charge_e": -0.18, "Hirshfeld_spin": 0.11}, {"part": "CO", "count": 2, "distances_Å": {"Ir–C": 1.903}, "Hirshfeld_charge_e": -0.21, "Hirshfeld_spin": 0.35}], "angles_degrees": {"C–Ir–C": [85, 95, 170, 180]}, "zero_point_energy_eV": 1.643, "atoms_Å": "Ir 0.000 0.000 0.000; C 0.997 -0.864 -1.718; H 0.914 -0.186 -2.575; H 2.062 -1.041 -1.542; H 0.555 -1.821 -2.012; C -0.867 0.750 1.487; O -1.401 1.212 2.402; C 1.732 0.618 0.492; O 2.812 0.960 0.751; C -1.578 -0.755 -0.750; O -2.506 -1.249 -1.247"}}], "notes_on_the_results": {"doubts": ["ωB97M-V is 0.36 eV from CCSD(T) for e⁻ + IrMe(CO)3 → IrMe(CO)2⁻ + CO⁺ + e⁻, so the main value is unsure."]}, "run_times": ["search over shapes, conformers and spins, with the learned potential OrbMol-v2, 2 runs (9 to 11 atoms): 28 to 33 s each on 4 vCPUs (AMD EPYC).", "ωB97X-D3(BJ) relaxations of a neutral species, with its vibrations, and its single points in four functionals and with spin–orbit coupling, and its ions at that structure, its Hartree–Fock orbitals and its dipole in small fields, in PySCF, 3 runs (7 to 11 atoms): 947 to 1,010 s each on 8 vCPUs (AMD EPYC).", "CCSD(T) in a quadruple-zeta basis, in PySCF, 12 runs (7 to 11 atoms): 336 to 9,117 s each on 32 vCPUs (AMD EPYC, Intel Xeon).", "search over the ions' shapes, conformers and spins, with the learned potential OrbMol-v2, 4 runs (4 to 11 atoms): 24 to 47 s each on 4 vCPUs (AMD EPYC).", "ωB97X-D3(BJ) relaxations of a cation, with its vibrations, and its single points in four functionals and with spin–orbit coupling, in PySCF, 3 runs (7 to 11 atoms): 483 to 1,050 s each on 8 vCPUs (AMD EPYC).", "ωB97X-D3(BJ) relaxations of an anion, with its vibrations, and its single points in four functionals and with spin–orbit coupling, in PySCF, 3 runs (7 to 11 atoms): 728 to 1,984 s each on 8 vCPUs (AMD EPYC, Intel Xeon).", "ωB97X-D3(BJ) relaxations of a neutral species, with its vibrations, and its single points in four functionals and with spin–orbit coupling, and its ions at that structure, its Hartree–Fock orbitals and its dipole in small fields, in PySCF, 2 runs (2 to 4 atoms): 21 to 35 s each on 4 vCPUs (AMD EPYC).", "CCSD(T) in a quadruple-zeta basis, in PySCF, 5 runs (2 to 4 atoms): 7 to 14 s each on 4 vCPUs (AMD EPYC).", "ωB97X-D3(BJ) relaxations of a cation, with its vibrations, and its single points in four functionals and with spin–orbit coupling, in PySCF, 2 runs (2 to 4 atoms): 17 to 26 s each on 4 vCPUs (AMD EPYC).", "ωB97X-D3(BJ) relaxations of an anion, with its vibrations, and its single points in four functionals and with spin–orbit coupling, in PySCF (4 atoms): 29 s on 4 vCPUs (AMD EPYC).", "CCSD(T) in a quadruple-zeta basis, in PySCF, 6 runs (9 atoms): 538 to 3,574 s each on 16 vCPUs (AMD EPYC, Intel Xeon).", "ωB97X-D3(BJ) relaxations of an anion, in PySCF (2 atoms): 14 s on 4 vCPUs (AMD EPYC)."]}